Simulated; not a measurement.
{"formula": "Li2Ca2Si5O13", "space_group": "P-1", "property": "large polarons", "method": {"name": "r²SCAN, by Fröhlich's model and Feynman's solution of it, from the band masses, the Born charges and the vibrations at Γ", "program": "dft", "known_error": "In our tests on six simple semiconductors and halides, the electrons' coupling lay within 20% of the value that follows from measurements in five (listed by Devreese, arXiv:cond-mat/0004497) and was half of it in CuCl (whose measured phonon we took from memory), and holes, edges of d or f bands and compounds of Pb, Bi or Po weren't tested."}, "notes": ["Masses are in electron masses, at the polar phonons' energy from each band edge, and α is the Fröhlich coupling. The model leaves out short-range forces, which can trap a carrier whatever its α.", "Here k is in the reciprocal vectors of the cell that is given.", "The remaining notes are on the crystal's structure and ground state.", "The gap in r²SCAN is typically 20 to 30% too narrow, by our tests."], "caution": "Some of these results are doubtful; see the notes after them.", "structure": {"cell": {"a": 7.506, "b": 7.746, "c": 10.197, "alpha": 83.34, "beta": 68.76, "gamma": 75.87}, "sites": [["Li", "2i", 0.1641, 0.406, 0.248], ["Li", "2i", 0.1808, 0.0759, 0.3646], ["Ca", "2i", 0.0237, 0.1678, 0.105], ["Ca", "2i", 0.4504, 0.8558, 0.8925], ["Si", "2i", 0.1481, 0.2289, 0.7631], ["Si", "2i", 0.2167, 0.6909, 0.5392], ["Si", "2i", 0.2636, 0.7665, 0.2353], ["Si", "2i", 0.3162, 0.4504, 0.9087], ["Si", "2i", 0.3661, 0.2997, 0.4601], ["O", "2i", 0.0267, 0.7629, 0.6691], ["O", "2i", 0.0737, 0.6917, 0.2434], ["O", "2i", 0.1588, 0.059, 0.8682], ["O", "2i", 0.1975, 0.3958, 0.8161], ["O", "2i", 0.2194, 0.8229, 0.3979], ["O", "2i", 0.2198, 0.4961, 0.4935], ["O", "2i", 0.2534, 0.661, 0.9262], ["O", "2i", 0.2786, 0.3283, 0.0515], ["O", "2i", 0.2941, 0.1768, 0.6034], ["O", "2i", 0.2968, 0.9427, 0.1386], ["O", "2i", 0.3497, 0.2232, 0.3282], ["O", "2i", 0.413, 0.6847, 0.5698], ["O", "2i", 0.4478, 0.6, 0.1885]], "relaxed_in": "r²SCAN", "starting_structure": "a calculated one from the Materials Project"}, "values": {"electron_frohlich_coupling": 2.72, "electron_polaron_binding_meV": 190, "electron_polaron_mass_m_e": 0.92, "hole_frohlich_coupling": 16.9, "hole_polaron_binding_meV": null, "hole_polaron_mass_m_e": null, "mean_longitudinal_polar_phonon_meV": 67}, "ground_state": {"method": "r²SCAN", "program": "dft", "energy_above_hull_meV_per_atom": 5, "magnetic_order": "none"}, "notes_on_the_results": {"notes": ["ε∞ is 2.58 and ε₀ is 7.12, and 1/ε∞ − 1/ε₀, as a mean over directions, is 0.247. The longitudinal polar modes that screen most lie between 25 and 147 meV. One mean stands for them only roughly.", "Electrons, at Γ: the conductivity mass is 0.53, and α uses ⟨√m⟩² = 0.53. Summed over the polar modes, α is 2.72, and with a mean phonon of 67 meV the length √(ħ/2mω) is 10.3 Å. The polaron is bound by 190 meV, and its mass is 0.92.", "Holes, at the zone-boundary point k = (0, 0, 0.5): the conductivity mass is 17, and α uses ⟨√m⟩² = 20. Summed over the polar modes, α is 16.94, and with a mean phonon of 67 meV the length √(ħ/2mω) is 1.7 Å. The polaron is bound by 2220 meV, and its mass is 43000. With the band's anisotropy, the coupling is taken to add to the polaron's mass as α = 19.56 would in a round band. By direction and band, the masses run from about 8.4 to 45 or more, so one mass stands for them only roughly. The polaron's binding and mass count as no value, since so strongly coupled a carrier may well trap itself and hop, which a large polaron's model doesn't describe."]}, "run_times": {"this_property": ["r²SCAN DFPT Γ-point phonons, permittivity and Born charges with their ground state (44 atoms, 18 k-points, further k-points of its own for the field's response): 2.6 min on 16 vCPUs (Intel Xeon).", "r²SCAN single point with band energies, 2 runs (44 atoms, 18 k-points, bands at 189 k-points): 83 s each on 16 vCPUs (Intel Xeon).", "Together these used 86 vCPU-minutes."]}}